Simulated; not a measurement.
{"formula": "SrNiCuSi", "space_group": "P-3m1", "property": "optical response and colour of a metal", "method": {"name": "r²SCAN", "program": "dft", "known_error": "In our tests on 21 metals, its reflectance near 633 nm missed the measured one by 4 percentage points in the median, but by 19 to 28 in copper, TiN and AuAl₂, and in an earlier test by 38 in VN."}, "notes": ["The spectrum is that of independent particles, without local fields or spin–orbit coupling. The free electrons' damping isn't calculated, but taken as 0.1 eV. The transitions between bands are smeared by 0.1 eV, and their lifetimes, which would smooth peaks and dips, are left out.", "A reflectance is a flat surface's at normal incidence, and the colour is that of its mirror reflection in daylight. They and ε are means over polarisations. The film is free-standing and has that mean ε, and the sunlight is AM1.5G. The sphere is far smaller than the wavelength, and a value for a range is a mean over photon energy.", "r²SCAN puts the filled d bands of Cu too high, so any transitions from them begin too low, in a true metal by some tenths of an eV.", "The lowest plasmon is taken as the first energy at which ε₁ rises through zero with an ε₂ under 2, or under 5 if that zero is sharp. The strongest peak of energy loss can lie far higher. Over 8 eV ε₁ often grazes zero, so the plasmon can be many eV wide, and another zero could have counted. Its energy hasn't been tested against measurement."], "values": {"unscreened_plasma_energy_of_free_electrons_eV": 4.81, "least_unscreened_plasma_energy_over_polarisations_eV": 1.43, "polarisation_of_plasmon_and_onset": "across c", "lowest_plasmon_eV": 12.41, "interband_onset_eV": null, "reflectance_percent": {"450 nm": 42, "550 nm": 54, "633 nm": 58, "650 nm": 58}, "permittivity_at_633_nm": {"ε1": -3.7, "ε2": 13}, "interband_ε2": {"0.5 eV": 37, "0.75 eV": 25, "1 eV": 12, "1.25 eV": 12, "1.5 eV": 11, "2 eV": 12, "3 eV": 7.3, "5 eV": 5.1}, "plasmonic_quality_−ε1/ε2_at_633_nm": 0.29, "colour_CIELAB": {"L*": 78, "a*": 2, "b*": 12, "C*": 12}, "sunlight_absorbed_by_an_opaque_piece_percent": 42, "daylight_through_a_10_nm_film_percent": 40, "width_of_hyperbolic_range_eV": 0.74, "absorption_of_a_small_sphere_in_water_um2_per_um3": {"400 to 700 nm": 28, "700 to 1350 nm": 5.8}, "mean_interband_ε2_from_800_to_2500_nm": 18}, "structure": {"cell": {"a": 4.062, "c": 10.561}, "sites": [["Sr", "2d", "1/3", "2/3", 0.2439], ["Ni", "2d", "1/3", "2/3", 0.9656], ["Cu", "2d", "1/3", "2/3", 0.5342], ["Si", "1a", 0, 0, 0], ["Si", "1b", 0, 0, 0.5]], "relaxed_in": "r²SCAN", "starting_structure": "a calculated one from the Open Quantum Materials Database"}, "ground_state": {"method": "r²SCAN", "program": "dft", "energy_above_hull_meV_per_atom": 10, "magnetic_order": "none"}, "notes_on_the_results": {"notes": ["The free electrons' plasma energy is 4.81 eV (5.8 across c and 1.4 along c). The plasmon is given for light polarised across c, where the crystal conducts best. That polarisation's ε₁ first rises through zero at 3.75 eV, but with an ε₂ of 5.2 that is too damped to count as a plasmon. The lowest zero that is sharp, or has little loss, is the plasmon at 12.41 eV.", "Up to 8 eV, the mean ε₂ of the transitions between bands has a local peak of 14 at 1.8 eV. For light polarised across c, the ε₂ of the transitions between bands is already over 1 at 0.3 eV, the lowest energy that is looked at, so no onset is given. A clear window, in which it stays under 1 just above the plasmon, is looked for only where the plasmon lies under 5 eV.", "At 633 nm, by axis, ε is −8.3 + 11i across c and 5.5 + 16i along c. Depending on the polarisation, it reflects 64% across c and 46% along c, a contrast of 17 points by the unrounded values.", "The absorption of a small sphere of it in water has no strong, clear peak between 0.5 and 5 eV, but rises to 75 μm² per μm³ by 5 eV. The sphere's plasmon needs ε₁ near −3.5 and a small ε₂.", "From 0.74 eV to 1.48 eV the crystal is hyperbolic: ε₁ is negative for one polarisation and positive for another, and in both larger in size than ε₂. The loss matters least at 0.92 eV, where ε is −46 + 21i across c and 13 + 8.2i along c. Its lower end is set by the positive ε₁, and just beyond it ε is 10 + 10i along c. Its upper end is set by the negative ε₁, and just beyond it ε is −11 + 11i across c."]}, "run_times": {"this_property": ["r²SCAN single point with independent-particle optics (8 atoms, 432 k-points, 117 bands, k·p interpolation between the k-points): 1.7 min on 4 vCPUs (Intel Xeon)."]}}